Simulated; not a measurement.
{"subject": "In₂O₃ with Se on 4.17% of the O sites (1.9×10²¹ cm⁻³)", "series": ["Dopants on 4.17% of the O sites of In₂O₃ (1.9×10²¹ cm⁻³)", "Se on O in In₂O₃"], "host": {"name": "In₂O₃", "space_group": "Ia-3", "conventional_vectors_ang": {"a": [0.0, 0.0, -10.157], "b": [0.0, 10.157, 0.0], "c": [10.157, 0.0, 0.0]}, "about": "Its lattice was relaxed beforehand in our DFT code, with r²SCAN.", "conduction_edge_at": "Γ", "valence_edge_at": "0.19 of the way from Γ to H"}, "cell": {"about": "One neutral dopant in a periodic cell with the undoped lattice, so the dopants form an ordered array, all of them substitutional, with no pairs, clusters or compensating defects. It doesn't show whether so much can be dissolved, or how much of it would be active in a real sample. In particular, one neutral dopant can't form a negative DX centre by taking another's electron.", "formula": "In16O23Se", "nearest_dopants_apart_ang": 8.8, "vectors_ang": [[-5.078, 5.078, 5.078], [5.078, -5.078, 5.078], [5.078, 5.078, -5.078]]}, "structure": {"method": "r²SCAN in VASP 6.6.1 (our patched build), on a k-mesh of 3×3×3, through Γ, with our own optimiser. PBEsol first relaxed 6 starts with no symmetry in a cell of 80 atoms: the dopant on its site, with its neighbours moved out or in, with a bond broken in either of two ways, and shaken. r²SCAN then relaxed the lowest few there, each with the symmetry that it nearly had, and the best once more with no symmetry and a bond stretched. The lowest, and up to three others that might be lower at this concentration, were then relaxed in this cell. A form with less symmetry is taken only if it's lower by about 0.03 eV. In r²SCAN, a dopant whose valence differs from the replaced atom's began with a moment, and unless one is given lost it, or was lower without it. A hybrid's own relaxation, which wasn't run, might trap a carrier that this leaves free.", "site": "O site, beside 4 In", "point_group": "1", "keeps_the_site's_symmetry": true, "dopant's_move_ang": 0.27, "bonds_ang": ["In 2.407", "In 2.484", "In 2.492", "In 2.569"], "the_replaced_atom's_bonds_ang": ["In 2.135", "In 2.183", "In 2.205", "In 2.228"], "atoms_near_the_dopant_ang": ["Se 0.000 0.000 0.000", "In -0.966 1.052 1.937", "In -0.859 -1.819 -1.458", "In 1.903 0.673 -1.461", "In 1.426 -1.675 1.326", "O -1.863 2.098 0.136", "O 0.518 -0.667 -2.798", "O 0.586 -0.296 2.952", "O 2.959 -0.662 0.174", "O 0.571 -3.018 -0.308", "O 0.632 2.141 -2.304", "O -2.288 -0.342 -2.298", "O -2.203 -0.659 2.463", "O -2.181 -2.624 0.144", "O 0.496 2.528 2.481", "O 2.871 2.129 -0.319", "In -0.832 0.882 -3.473", "In -0.820 3.421 -1.256", "In -3.333 1.215 -1.243", "O 0.172 -3.076 2.482", "In 2.011 3.414 1.249", "O -2.142 2.438 -2.662"]}, "lattice_strain": {"method": "r²SCAN in VASP 6.6.1 (our patched build): the doped cell's stress, less the undoped cell's and corrected for the plane waves' cutoff and the forces left on its atoms, over the host's stiffness. This is the strain that would free the cell, to first order, averaged over the dopant's orientations. It includes the free carriers' own effect. The bands below are at the undoped lattice, and the gap's further change is the undoped host's under this strain, in r²SCAN.", "known_error": "Against measured lattices, for 17 dopants in Si, Ge, diamond, GaAs, GaSb and two oxides, the median error in the strain over the dopants' density was 0.25 Å³, or 9%, with every sign right, which passed our check. In those oxides, Nb's in SrTiO₃ was 1% too large, and Sn's in In₂O₃ 37% too small. It has no layered host.", "mean_linear_strain_percent": 1.189, "linear_strain_over_the_dopants'_density_ang3": 6.23, "gap's_further_change_eV": -0.202}, "bands": {"method": "Each method is a self-consistent run in VASP 6.6.1 (our patched build) on the structure above, with a Gaussian smearing of 0.08 eV and no spin–orbit coupling. Our own script unfolds its orbitals by projecting them on the host's Bloch states. A doped cell's band edge is where most of the weight of the host's edge state has gone, so the dopant's own states may lie in the gap beyond it. Where the dopant splits degenerate states, an edge or valley is the mean of those that fold onto one k-point of the cell. Changes are from the same cell with no dopant, and an edge's own shift is against the mean potential at the cores of the host's atoms beyond the dopant's neighbours. A share on an atom is that of the weight within all the atoms' spheres. Carriers count as free where over half of their orbital (or 35%, if that gives a whole number of them) lies on the host's few states nearest the edge, or nearly all on its nearest dozen, and the edge itself holds some. Two filled orbitals that share one such state evenly count as one. The plane waves reach 430 eV, with the PAW files In_d_GW, O_GW and Se_GW. Levels are from the doped cell's valence edge, and their ranges are over the k-points that were run. The dopant's own are the states with over a quarter of their weight on it, within the energies that were looked at.", "known_error": "For 11 isovalent dopants in tetrahedral hosts and In₂O₃, HSE06's change of gap, with the lattice free, always had the measured sign, and a median error of 0.02 eV, or 18% (15 to 34% in the meta-GGAs). It missed our check on the differences between one host's dopants. In our tests on F in ZnO and Al in Si, a cutoff of 620 eV with finer grids moved the meta-GGAs' change of gap, Fermi level and mass by at most 1%. For Al in 54 atoms of Si, a finer k-mesh moved HSE06's by 3%, 1% and under 1%. The array's shape matters. For 147 dopants in two shapes of cell, scaled to one concentration, r²SCAN's change of gap differed by a median of 0.012 eV (28% of it), and for one in ten by over 0.04 eV, or more than its own size. ", "HSE06, a screened hybrid": {"k_mesh": "2×2×2, shifted off Γ", "spin": "It was run without spin.", "outcome": "It gives no free carriers.", "undoped_gap_eV": 2.587, "conduction_edge": {"shift_eV": 0.162, "weight_kept_percent": 94, "on_the_dopant_percent": 3.0}, "valence_edge": {"weight_kept_percent": 85, "on_the_dopant_percent": 0.4, "split_between": [{"shift_eV": -0.141, "weight_percent": 20}, {"shift_eV": -0.018, "weight_percent": 62}]}, "gap_between_the_cell's_filled_and_empty_bands_at_the_k_points_run_eV": 1.875, "conduction_band_at_the_level_that_one_electron_for_each_dopant_would_reach": {"slope_over_the_undoped_band's": 0.99, "with_only_the_seven_nearest_put_down_to_the_array": 0.99, "with_the_array's_own_slowing": 0.98, "weight_kept_percent": 93, "on_the_dopant_percent": 3.3, "mostly_in_its_shell": "p", "on_the_replaced_atom_when_undoped_percent": 2.0}, "impurity_bands_in_the_gap": [{"mean_eV": 0.47, "range_eV": [0.32, 0.63], "filled_percent": 100, "on_the_dopant_percent": 29, "on_its_neighbours_percent": 10, "can_hold_electrons": 4}, {"mean_eV": 0.89, "range_eV": [0.88, 0.93], "filled_percent": 100, "on_the_dopant_percent": 34, "on_its_neighbours_percent": 8, "can_hold_electrons": 2}], "dopant's_own_levels": [{"shell": "p", "range_at_its_few_k_points_eV": [0.32, 0.62], "on_the_dopant_percent": 29}, {"shell": "p", "range_at_its_few_k_points_eV": [0.88, 0.9], "on_the_dopant_percent": 34}], "energies_looked_at_eV": [-1.0, 6.3], "notes": ["The cell's own gap is narrower than that between these edges, since other states lie between them.", "Its k-mesh is too coarse to give a wide band's mean level or filling, and may part one such band into several entries."]}, "r²SCAN, a meta-GGA": {"k_mesh": "5×5×5, through Γ", "spin": "It was run without spin.", "outcome": "It gives no free carriers.", "undoped_gap_eV": 1.647, "gap_change_eV": 0.224, "conduction_edge": {"shift_eV": 0.176, "weight_kept_percent": 93, "on_the_dopant_percent": 2.7}, "valence_edge": {"shift_eV": -0.049, "weight_kept_percent": 84, "on_the_dopant_percent": 0.5, "split_between": [{"shift_eV": -0.135, "weight_percent": 19}, {"shift_eV": -0.011, "weight_percent": 62}, {"shift_eV": 0.683, "weight_percent": 7}]}, "gap_between_the_cell's_filled_and_empty_bands_at_the_k_points_run_eV": 1.104, "conduction_band_at_the_level_that_one_electron_for_each_dopant_would_reach": {"slope_over_the_undoped_band's": 0.99, "with_only_the_seven_nearest_put_down_to_the_array": 0.99, "with_the_array's_own_slowing": 0.98, "weight_kept_percent": 92, "on_the_dopant_percent": 3.2, "mostly_in_its_shell": "p", "on_the_replaced_atom_when_undoped_percent": 1.9}, "impurity_bands_in_the_gap": [{"mean_eV": 0.32, "range_eV": [0.14, 0.48], "filled_percent": 100, "on_the_dopant_percent": 25, "on_its_neighbours_percent": 9, "can_hold_electrons": 4}, {"mean_eV": 0.7, "range_eV": [0.65, 0.77], "filled_percent": 100, "on_the_dopant_percent": 30, "on_its_neighbours_percent": 8, "can_hold_electrons": 2}], "dopant's_own_levels": [{"shell": "p", "lies": "in the gap", "mean_eV": 0.51, "range_eV": [0.14, 0.77], "filled_percent": 100, "on_the_dopant_percent": 28}], "energies_looked_at_eV": [-1.1, 5.4], "notes": ["The cell's own gap is narrower than that between these edges, since other states lie between them."]}, "TASK, a meta-GGA made for band gaps": {"k_mesh": "5×5×5, through Γ", "spin": "It was run without spin.", "outcome": "It gives no free carriers.", "undoped_gap_eV": 2.665, "gap_change_eV": 0.195, "conduction_edge": {"shift_eV": 0.151, "weight_kept_percent": 94, "on_the_dopant_percent": 2.7}, "valence_edge": {"shift_eV": -0.044, "weight_kept_percent": 84, "on_the_dopant_percent": 0.6, "split_between": [{"shift_eV": -0.155, "weight_percent": 11}, {"shift_eV": -0.106, "weight_percent": 8}, {"shift_eV": -0.005, "weight_percent": 61}]}, "gap_between_the_cell's_filled_and_empty_bands_at_the_k_points_run_eV": 2.034, "conduction_band_at_the_level_that_one_electron_for_each_dopant_would_reach": {"slope_over_the_undoped_band's": 0.99, "with_only_the_seven_nearest_put_down_to_the_array": 0.99, "with_the_array's_own_slowing": 0.98, "weight_kept_percent": 93, "on_the_dopant_percent": 3.1, "mostly_in_its_shell": "p", "on_the_replaced_atom_when_undoped_percent": 1.9}, "impurity_bands_in_the_gap": [{"mean_eV": 0.21, "range_eV": [0.14, 0.27], "filled_percent": 100, "on_the_dopant_percent": 26, "on_its_neighbours_percent": 8, "can_hold_electrons": 2}, {"mean_eV": 0.47, "range_eV": [0.42, 0.52], "filled_percent": 100, "on_the_dopant_percent": 26, "on_its_neighbours_percent": 10, "can_hold_electrons": 2}, {"mean_eV": 0.76, "range_eV": [0.71, 0.83], "filled_percent": 100, "on_the_dopant_percent": 31, "on_its_neighbours_percent": 7, "can_hold_electrons": 2}], "dopant's_own_levels": [{"shell": "p", "lies": "in the gap", "mean_eV": 0.52, "range_eV": [0.14, 0.83], "filled_percent": 100, "on_the_dopant_percent": 28}], "energies_looked_at_eV": [-1.2, 6.4], "notes": ["The cell's own gap is narrower than that between these edges, since other states lie between them."]}, "LAK, a meta-GGA made for gaps and bonding": {"k_mesh": "5×5×5, through Γ", "spin": "It was run without spin.", "outcome": "It gives no free carriers.", "undoped_gap_eV": 1.915, "gap_change_eV": 0.245, "conduction_edge": {"shift_eV": 0.194, "weight_kept_percent": 93, "on_the_dopant_percent": 2.6}, "valence_edge": {"shift_eV": -0.051, "weight_kept_percent": 85, "on_the_dopant_percent": 0.5, "split_between": [{"shift_eV": -0.134, "weight_percent": 19}, {"shift_eV": -0.013, "weight_percent": 61}, {"shift_eV": 0.684, "weight_percent": 7}]}, "gap_between_the_cell's_filled_and_empty_bands_at_the_k_points_run_eV": 1.39, "conduction_band_at_the_level_that_one_electron_for_each_dopant_would_reach": {"slope_over_the_undoped_band's": 0.99, "with_only_the_seven_nearest_put_down_to_the_array": 0.99, "with_the_array's_own_slowing": 0.97, "weight_kept_percent": 92, "on_the_dopant_percent": 3.0, "mostly_in_its_shell": "p", "on_the_replaced_atom_when_undoped_percent": 1.9}, "impurity_bands_in_the_gap": [{"mean_eV": 0.32, "range_eV": [0.13, 0.48], "filled_percent": 100, "on_the_dopant_percent": 25, "on_its_neighbours_percent": 9, "can_hold_electrons": 4}, {"mean_eV": 0.71, "range_eV": [0.65, 0.77], "filled_percent": 100, "on_the_dopant_percent": 30, "on_its_neighbours_percent": 8, "can_hold_electrons": 2}], "dopant's_own_levels": [{"shell": "p", "lies": "in the gap", "mean_eV": 0.53, "range_eV": [0.13, 0.77], "filled_percent": 100, "on_the_dopant_percent": 28}], "energies_looked_at_eV": [-1.1, 5.7], "notes": ["The cell's own gap is narrower than that between these edges, since other states lie between them."]}}, "run_times": ["PBEsol relaxation of a doped cell in VASP, 6 runs (80 atoms): 440 to 576 s each on 8 vCPUs (AMD EPYC, Intel Xeon).", "r²SCAN relaxation of a doped cell in VASP, 2 runs (80 atoms): 3,914 to 4,857 s each on 32 vCPUs (AMD EPYC).", "r²SCAN relaxation of a doped cell in VASP (40 atoms): 2,064 s on 16 vCPUs (Intel Xeon).", "r²SCAN stress of the doped cell in VASP (40 atoms): 2,380 s on 32 vCPUs (AMD EPYC).", "r²SCAN stress of the undoped cell in VASP (40 atoms): 1,062 s on 16 vCPUs (AMD EPYC).", "r²SCAN bands of the doped cell in VASP (40 atoms): 1,828 s on 32 vCPUs (AMD EPYC).", "r²SCAN bands of the undoped cell in VASP (40 atoms): 1,130 s on 16 vCPUs (AMD EPYC).", "TASK bands of the doped cell in VASP (40 atoms): 3,438 s on 32 vCPUs (AMD EPYC).", "TASK bands of the undoped cell in VASP (40 atoms): 788 s on 16 vCPUs (AMD EPYC).", "LAK bands of the doped cell in VASP (40 atoms): 2,150 s on 32 vCPUs (AMD EPYC).", "LAK bands of the undoped cell in VASP (40 atoms): 787 s on 16 vCPUs (AMD EPYC).", "HSE06 bands of the doped cell in VASP (40 atoms): 2,194 s on 32 vCPUs (AMD EPYC).", "HSE06 bands of the undoped cell in VASP (40 atoms): 1,181 s on 32 vCPUs (AMD EPYC)."]}